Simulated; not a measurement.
{"formula": "Sr2ZrTe4", "space_group": "Pbam", "property": "refractive index and optical absorption", "method": {"name": "r²SCAN+rVV10 by independent particles, moved to HSE06's gap, without excitons, local fields, phonons or spin–orbit coupling", "program": "dft", "known_error": "In our tests on 54 crystals with direct gaps over 1.2 eV, it missed the refractive index measured below the gap by 3% on average, while Abbe numbers were about a quarter too high, and absorption near the edge was often only half the measured."}, "notes": ["If p, d or f levels of Te form a band edge, spin–orbit coupling mixes them, which can brighten a weak or forbidden transition, though not one that parity forbids, and can shrink the spread between polarisations.", "The remaining notes are on the crystal's structure and ground state.", "Without spin–orbit coupling, a narrow gap in r²SCAN+rVV10 of a compound of Sb, Te, Hg or Tl can be too wide as well as too narrow.", "With spin–orbit coupling a gap in r²SCAN+rVV10 is usually too narrow, so it needn't be nearer the real one than the gap without."], "caution": "Some of these results are doubtful; see the notes after them.", "values": {"refractive_index_at_long_wavelengths": 2.95, "electronic_permittivity": 8.71, "refractive_index_at_589_nm": 3.74, "refractive_index_at_589_nm_by_polarisation": {"along a": 3.56, "along b": 4.19, "along c": 3.47}, "birefringence_at_long_wavelengths": 0.275, "birefringence_at_589_nm": 0.724, "abbe_number": null, "onset_of_direct_absorption_at_1_per_μm_eV": 1.27, "onset_above_band_gap_eV": 0.42, "onset_of_direct_absorption_at_10_per_μm_eV": 1.99, "direct_absorption_at_589_nm_per_μm": 16, "efficiency_of_an_ideal_solar_cell_0.5_μm_thick_by_direct_absorption_percent": 20.3}, "structure": {"cell": {"a": 8.218, "b": 13.367, "c": 4.445}, "sites": [["Sr", "4g", 0.0968, 0.3206, 0], ["Zr", "2b", 0, 0, 0.5], ["Te", "4g", 0.2282, 0.0511, 0], ["Te", "4h", 0.1186, 0.7975, 0.5]], "relaxed_in": "r²SCAN+rVV10", "starting_structure": "a guess, made by putting other elements into a known structure and scaling its cell"}, "ground_state": {"method": "r²SCAN+rVV10", "program": "dft", "energy_above_hull_meV_per_atom": 88, "magnetic_order": "none"}, "notes_on_the_results": {"notes": ["Every transition is moved up by 0.35 eV, which makes the least direct gap 0.85 eV, as in HSE06. That is also its band gap.", "The transition across r²SCAN+rVV10's least direct gap, at Γ, is weak: its Kane energy 2|p|²/m is 0.04 eV, as a mean over polarisations (0.00 along a, 0.12 along b and 0.00 along c). The first transition at that point whose mean Kane energy is 1 eV or more lies 1.09 eV higher.", "Direct absorption that is under 1 per μm, but can still matter in a thick piece, begins at the least direct gap of 0.85 eV.", "Some polarisation reaches 1 per μm at 1.25 eV, and at 1.74 eV all of them do, a spread of 0.49 eV. By axis, it is first reached at 1.39 eV along a, 1.74 eV along b and 1.25 eV along c.", "Up to 8 eV, the mean ε₂, smoothed by 0.1 eV, has peaks of 8.4 at 2.7 eV, 7.1 at 4.1 eV and 8.8 at 5.3 eV.", "Light of 589 nm lies above the direct gap, so the index there is the real part of a complex one, which we haven't tested and which can change fast with the wavelength. The mean index doesn't rise from 656 nm to 486, where it is 3.42 and 3.37, so it has no Abbe number.", "Sunlight (AM1.5G) offers 52.2 mA/cm² above the band gap of 0.85 eV, of which a film 500 nm thick on a mirror, with no reflection at its front, absorbs 39.3. With only the radiative loss of a perfect absorber with that gap, a film's efficiency would be 20.3%.", "Spin–orbit coupling, which is left out, narrows the least direct gap by 0.20 eV, and may move the onsets by as much.", "The onsets share the error of HSE06's gap. In our tests on 27 semiconductors to which it gave under 1 eV, HSE06 missed the measured gap by 0.2 eV on average."]}, "run_times": {"this_property": ["HSE06 single point with band energies (14 atoms, 32 k-points, bands at 2 k-points): 21 s on 32 vCPUs (Intel Xeon).", "r²SCAN+rVV10 single point with independent-particle optics (14 atoms, 72 k-points, 210 bands, k·p interpolation between the k-points): 2.4 min on 4 vCPUs (AMD EPYC).", "r²SCAN+rVV10 single point with independent-particle optics (14 atoms, 72 k-points, 1 k-point for the optics, 54 empty bands): 49 s on 4 vCPUs (AMD EPYC).", "Together these used 24 vCPU-minutes."]}}